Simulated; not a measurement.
{"step": "H in the O vacancy → the vacancy + H on a nearby anion, in a cell of charge +1", "site": "a vacancy of O", "place": "1.1 Å into the amorphous HfO₂ from interface 1, monolayer MoS₂ under amorphous HfO₂", "stack": "amorphous HfO₂ on monolayer MoS₂", "series": ["the reactions of one O vacancy (at O160, a vacancy of O) in a stack of amorphous HfO₂ on monolayer MoS₂, by the reagent", "the step H in the O vacancy → the vacancy + H on a nearby anion, in a cell of charge +1, at the O vacancy of amorphous HfO₂ in a stack of amorphous HfO₂ on monolayer MoS₂, by its depth at interface 1, monolayer MoS₂ under amorphous HfO₂", "H in the O vacancy → the vacancy + H on a nearby anion, in a cell of charge +1, at the vacancy that O160 leaves in a stack of amorphous HfO₂ on monolayer MoS₂, and in stacks of the same bonding, by the sheet's metal"], "model": "The clean cell has 198 atoms and is 12.7 × 11.0 Å in the plane. It repeats 6 Å of monolayer MoS₂ and 13 Å of amorphous HfO₂, with no vacuum. The periodic stack alternates unstrained monolayer MoS₂ with amorphous HfO₂, whose outermost O atoms are 11 Å apart, across van der Waals gaps. One S atom has a weak bond of 2.9 Å to an exposed Hf. The oxide's faces have 2.9 hydroxyl groups per nm². The oxide was melted and quenched alone, between flat walls, on the learned potential NEP89, and then annealed on the learned potential PET-MAD, while a restraint kept the film from polarising along the normal. This one was chosen from 8 that r²SCAN+rVV10 relaxed, by their energies, gaps, built-in fields and odd coordinations. r²SCAN+rVV10 aged it by keeping whichever of 252 local disturbances lowered it without ordering the glass further, and relaxed its atoms and its period. It is one model of many possible local structures.", "method": "Plane-wave PAW DFT in our DFT code, with waves that fade out about a cutoff of 510 eV and end at 561, the one k-point (¼, ¼, ¼) and 0.01 eV of Gaussian smearing. A model of springs sketched routes for this step, with its possible partners and the sides from which they meet. A learned potential followed those, and proposed 4 routes. The meta-GGA r²SCAN took a single point at each one's top, and relaxed the ends of the lowest 1, with all atoms free in a fixed lattice. It ran a climbing-image nudged elastic band of five inner images on 1 of them. The screened hybrid HSE06 then relaxed that route's ends and band again. The values in the double range-separated hybrid HISS are single points on HSE06's structures. In this stack r²SCAN has rVV10 and HSE06 has D3(BJ), and the others have no dispersion. A charge's periodic images are removed by this study's own solution of Komsa and Pasquarello's model for layered dielectrics. A band edge is the bulk's in the same functional, lined up by the potential in its layer. In the model that corrects for periodic images, the sheet has its bulk crystal's permittivities over one layer's spacing, and a further 0.6 Å of vacuum, with smoothed edges, parts it from the insulator on each side. That width was fitted to the far atoms' potentials in 58 charged states of such stacks with glasses, and in five with h-BN. Every functional's start, top and end were solved with a search for lower electronic states. This is one step at one site of one model, and another mechanism can be lower. The energies have no vibrations, tunnelling or temperature.", "known_errors": "Against 10 measured activation energies of H₂'s reaction with dangling bonds and of the H's loss, with zero-point terms, HSE06 was 0.35 eV off on average (16% of their size). That missed our marks, but beat predicting no change between like cases. The others' mean misses were: HISS 0.36 eV (17%), r²SCAN 0.39 eV (18%). At the Si and Ge of a channel, its barriers counted from H₂ in the gas were on average 0.33 eV too low (21%), and its energies to free an H atom 0.48 eV too high (18%). Some of the measured barriers count from H₂ dissolved in the oxide, which could move that first error by 0.1 eV (6%) either way. Those are all in Si, SiGe, SiC or SiO₂, and no other material's, passivant's or step's energy was checked. In 162 cases drawn at random, a wider search from another seed found a top over 0.1 eV lower in r²SCAN for 11, by up to 1.05 eV (65% of its barrier). In 124 cases, VASP's r²SCAN barrier on the same structures differed by 0.01 eV on average (0.9%).", "notes": ["In HSE06 and r²SCAN an atom over 5 Å away moves by over 0.4 Å between the ends, so the energies may include a change in the stack itself.", "In r²SCAN the end lies under 0.03 eV below the top, and so is hardly a minimum.", "The two paths differ in whether Hf73–O141, Hf52–O143 and Hf89–O166 change, so some of the functionals' spread may come from that."], "conventions": "The reaction energy is the end's less the start's. Each is this route's own local minimum, with the reactants or the products side by side, and their lowest form can lie well under it. Atoms keep their numbers in the clean stack, but for added ones and the site's own H, which follow those, and z runs across the layers. Each near atom is given in one periodic image, so a bond may cross the cell's edge. An IAO charge is an atom's charge in our DFT code's intrinsic atomic orbitals. This thin cell's gap is wider than the bulk's, so it can hold a carrier on atoms that it would leave in a thick layer.", "bonds_in_HSE06": {"broken": ["Hf52–O95", "Hf69–H199", "Hf73–O141", "Hf74–O143", "Hf75–H199"], "formed": ["S2–H199", "Hf52–O143", "Hf69–O95", "Hf75–O132"]}, "barrier_eV": {"HSE06": 0.93, "HISS": 0.99, "r²SCAN": 0.94}, "reverse_barrier_eV": {"HSE06": 0.14, "HISS": 0.28, "r²SCAN": 0.01}, "reaction_energy_eV": {"HSE06": 0.79, "HISS": 0.71, "r²SCAN": 0.93}, "agreement_of_the_functionals": {"spread_of_the_barrier": "0.06 eV, or 6% of HSE06's barrier", "all_give_the_reaction_energy_one_sign": true}, "paths": {"HSE06": {"distance_along_it_angstrom": [0.0, 1.43, 2.9, 4.42, 6.2, 7.48, 9.71], "uncorrected_energy_eV": [0.0, 0.16, 0.46, 0.61, 0.66, 1.05, 0.96], "lengths_angstrom": {"S2–H199": [2.91, 2.89, 2.58, 2.34, 2.27, 1.59, 1.4], "Hf52–O95": [2.1, 2.15, 3.08, 3.63, 3.63, 3.69, 3.8], "Hf52–O143": [2.9, 2.35, 2.16, 2.13, 2.12, 2.12, 2.12], "Hf69–O95": [2.87, 2.71, 2.18, 2.14, 2.13, 2.11, 2.11], "Hf69–H199": [2.0, 2.01, 1.97, 1.89, 1.9, 2.43, 3.03], "Hf73–O141": [2.37, 2.47, 2.62, 2.71, 2.75, 2.8, 2.84], "Hf74–O143": [2.13, 2.5, 3.3, 3.51, 3.52, 3.55, 3.54], "Hf75–O132": [3.31, 3.2, 3.07, 2.7, 2.66, 2.58, 2.62], "Hf75–H199": [2.07, 2.05, 2.25, 3.67, 3.75, 3.73, 3.66]}}, "r²SCAN": {"distance_along_it_angstrom": [0.0, 1.31, 2.96, 4.24, 5.64, 6.63, 7.63], "uncorrected_energy_eV": [0.0, 0.09, 0.54, 0.66, 0.7, 1.08, 1.08], "lengths_angstrom": {"S2–H199": [2.87, 2.87, 2.5, 2.27, 2.21, 1.49, 1.44], "Hf52–O95": [2.1, 2.12, 3.08, 3.58, 3.58, 3.71, 3.75], "Hf69–O95": [2.85, 2.74, 2.19, 2.13, 2.13, 2.11, 2.11], "Hf69–H199": [2.0, 2.01, 1.94, 1.91, 1.91, 2.63, 2.86], "Hf74–O143": [2.15, 2.39, 3.32, 3.53, 3.56, 3.57, 3.56], "Hf75–O132": [3.29, 3.19, 3.0, 2.64, 2.59, 2.56, 2.58], "Hf75–H199": [2.06, 2.05, 2.4, 3.68, 3.79, 3.74, 3.71], "Hf89–O166": [3.14, 3.08, 2.75, 2.73, 2.71, 2.79, 2.8]}}}, "hydrogen's_vibrations_in_r²SCAN": {"moving_atoms_with_all_others_held": ["H199"], "harmonic_modes_per_cm": {"start": [746, 1169, 1333], "top": [460, 731, 1435], "end": [568, 759, 1797]}, "note": "The top's unstable mode needs atoms that are held here, so it isn't among these, and the top's zero-point term keeps a mode too many.", "zero_point_energy_to_add_eV": {"barrier": {"H": -0.039, "D": -0.027}, "reverse_barrier": {"H": -0.031, "D": -0.022}, "reaction_energy": {"H": -0.008, "D": -0.005}}}, "rates": {"about": "Estimates as (kT/h) exp(−barrier/kT), with any zero-point term above, and with no entropy or tunnelling. They are for atoms that already lie as at that end, so the supply of a reactant isn't in them. A barrier under 0.15 eV has none, nor has a path with no top between its ends, or an end that is held or that lies over a dip. The isotope ratio is from the harmonic partition functions of the modes above. An error of 0.1 eV is a factor of 18 at 125 °C, and of 6 at 400 °C.", "forward at 125 °C": {"log10_per_second": {"HSE06": 1.6, "HISS": 0.9, "r²SCAN": 1.5}, "spread_in_decades": 0.7, "rate_over_that_with_D_for_every_moving_H": 1.2}, "forward at 400 °C": {"log10_per_second": {"HSE06": 6.5, "HISS": 6.0, "r²SCAN": 6.4}, "spread_in_decades": 0.5, "rate_over_that_with_D_for_every_moving_H": 1.1}, "reverse at 125 °C": {"log10_per_second": {"HISS": 9.8}, "rate_over_that_with_D_for_every_moving_H": 1.2}, "reverse at 400 °C": {"log10_per_second": {"HISS": 11.3}, "rate_over_that_with_D_for_every_moving_H": 1.1}}, "electrons_in_HSE06": {"gap of monolayer MoS₂, eV": 2.12, "start": {"iao_charges": {"H199": -0.33, "Hf69": 1.52, "Hf75": 1.42, "S2": -0.17}}, "top": {"iao_charges": {"H199": -0.17, "Hf69": 1.57, "Hf75": 1.53, "S2": -0.09}, "localised orbitals over the valence edge of monolayer MoS₂": [{"eV": 1.29, "spin": "both", "filling": 1.0, "largest_shares": {"Mo1": 0.26, "H199": 0.17, "S2": 0.11}}]}, "end": {"iao_charges": {"H199": -0.01, "Hf69": 1.6, "Hf75": 1.52, "S2": -0.12}, "localised orbitals over the valence edge of monolayer MoS₂": [{"eV": 1.45, "spin": "both", "filling": 1.0, "largest_shares": {"Mo1": 0.37, "S2": 0.08, "H199": 0.07}}]}}, "ends_in_HSE06": {"start": [{"atom": "H199", "bonds_angstrom": {"Hf69": 2.001, "Hf75": 2.065}, "bond_angles_degrees": [103.7]}, {"atom": "Hf69", "bonds_angstrom": {"O129": 1.969, "H199": 2.001, "O190": 2.104, "O124": 2.114, "O178": 2.119, "O166": 2.236}}, {"atom": "Hf75", "bonds_angstrom": {"O128": 1.951, "O166": 1.979, "O143": 2.014, "H199": 2.065, "O139": 2.086, "O95": 2.237}}, {"atom": "S2", "bonds_angstrom": {"Mo1": 2.382, "Mo6": 2.388, "Mo9": 2.392}, "bond_angles_degrees": [83.0, 83.0, 83.4]}], "end": [{"atom": "H199", "bonds_angstrom": {"S2": 1.404}}, {"atom": "Hf69", "bonds_angstrom": {"O129": 1.954, "O190": 2.09, "O95": 2.111, "O124": 2.143, "O178": 2.191, "O166": 2.315}}, {"atom": "Hf75", "bonds_angstrom": {"O128": 1.944, "O166": 2.028, "O143": 2.033, "O139": 2.104, "O95": 2.106, "O132": 2.616}}, {"atom": "S2", "bonds_angstrom": {"H199": 1.404, "Mo6": 2.442, "Mo9": 2.447, "Mo1": 2.845}, "bond_angles_degrees": [74.3, 74.6, 79.4, 99.9, 100.5, 172.9]}]}, "near_atoms_in_HSE06_angstrom": {"start": {"H199": [-0.17, 0.6, 1.28], "S2": [-1.2, -0.05, -1.37], "S7": [1.98, -0.03, -1.36], "Hf69": [0.52, -0.91, 2.39], "O95": [0.39, 1.73, 3.51], "S10": [0.41, 2.72, -1.36], "Mo6": [0.39, -0.95, -2.9], "O190": [-0.67, -2.6, 1.97], "S27": [0.38, -2.79, -1.38], "O124": [2.54, -0.3, 2.25], "Mo9": [-1.19, 1.8, -2.89], "O178": [1.71, -2.58, 1.85], "O166": [-1.45, -0.32, 3.27], "Hf75": [-1.58, 1.49, 2.48], "O128": [-3.15, 1.13, 1.38], "S4": [-2.78, 2.74, -1.38], "Hf77": [1.04, 3.35, 2.28], "Mo1": [-2.77, -0.96, -2.91], "O139": [-0.96, 3.29, 1.61], "S15": [-2.77, -2.81, -1.42], "O129": [0.62, -1.28, 4.33], "S3": [-1.19, -0.03, -4.44], "S30": [-4.39, -0.03, -1.38], "Hf73": [3.4, -2.18, 2.84], "O143": [-2.01, 2.86, 3.9], "O99": [-4.22, 3.59, 2.33], "Hf74": [-2.47, 4.43, 2.54], "O132": [-4.13, 1.77, 4.58], "O141": [2.72, -4.33, 3.55], "Hf52": [0.41, 2.52, 5.46]}, "top, those over 0.1 Å from the start": {"H199": [0.0, 0.0, 0.0], "S2": [-1.08, -0.27, -1.14], "S7": [2.03, -0.26, -1.3], "Hf69": [0.49, -0.69, 2.28], "O95": [0.04, 1.37, 2.23], "S10": [0.44, 2.51, -1.26], "Mo6": [0.42, -1.16, -2.8], "O190": [-0.66, -2.41, 1.9], "S27": [0.41, -3.02, -1.31], "O124": [2.55, -0.14, 2.16], "Mo9": [-1.15, 1.54, -2.77], "O178": [1.72, -2.48, 1.89], "O166": [-1.64, -0.28, 3.23], "Hf75": [-2.0, 1.64, 2.69], "O128": [-3.35, 1.18, 1.35], "S4": [-2.78, 2.51, -1.34], "Hf77": [0.85, 3.35, 2.18], "Mo1": [-2.76, -1.16, -2.96], "O139": [-1.33, 3.5, 1.95], "S15": [-2.75, -2.97, -1.42], "O129": [0.6, -1.1, 4.24], "S3": [-1.12, -0.24, -4.38], "S30": [-4.35, -0.24, -1.4], "Hf73": [3.45, -1.98, 2.71], "O143": [-1.52, 2.35, 4.53], "Hf74": [-2.72, 4.84, 2.3], "O132": [-3.96, 1.79, 4.36], "O141": [2.58, -4.52, 3.47], "Hf52": [0.23, 2.63, 5.69]}, "end, those over 0.1 Å from the start": {"H199": [0.01, 0.63, -0.25], "S2": [-0.98, 0.08, -1.08], "S7": [2.07, 0.01, -1.33], "Hf69": [0.48, -0.8, 2.38], "O95": [0.03, 1.25, 2.14], "S10": [0.47, 2.79, -1.3], "Mo6": [0.44, -0.89, -2.82], "O190": [-0.67, -2.48, 1.92], "O124": [2.54, -0.23, 2.19], "Mo9": [-1.13, 1.81, -2.8], "O166": [-1.61, -0.36, 3.27], "Hf75": [-1.98, 1.55, 2.69], "O128": [-3.35, 1.12, 1.37], "Hf77": [0.85, 3.26, 2.16], "Mo1": [-2.77, -0.93, -3.04], "O139": [-1.33, 3.41, 1.97], "S15": [-2.74, -2.73, -1.48], "O129": [0.61, -1.17, 4.29], "S3": [-1.11, 0.02, -4.39], "Hf73": [3.45, -2.06, 2.72], "O143": [-1.52, 2.27, 4.53], "Hf74": [-2.72, 4.76, 2.31], "O132": [-3.97, 1.72, 4.38], "O141": [2.57, -4.65, 3.47], "Hf52": [0.22, 2.54, 5.7]}}, "run_times": ["r²SCAN relaxation in our DFT code (198 atoms): 98 s on 16 vCPUs (AMD EPYC).", "r²SCAN single point with a search for lower states in our DFT code, 4 runs (198 atoms): 433 to 488 s each on 16 vCPUs (AMD EPYC).", "sketches of the reaction's routes from a model of springs: 5 s on 2 vCPUs (AMD EPYC).", "searches for saddles and their ends with a learned potential, and not DFT (198 atoms): 34 s on one shared H100.", "r²SCAN single point in our DFT code, 4 runs (198 atoms): 44 to 50 s each on 16 vCPUs (AMD EPYC).", "r²SCAN relaxation of a reaction's end in our DFT code, 2 runs (198 atoms): 114 to 168 s each on 16 vCPUs (AMD EPYC).", "r²SCAN elastic band in our DFT code (198 atoms): 1,016 s on 16 vCPUs (AMD EPYC).", "HSE06 relaxation in our DFT code (198 atoms): 648 s on 16 vCPUs (AMD EPYC).", "HSE06 single point with a search for lower states in our DFT code, 3 runs (198 atoms): 58 to 82 s each on one H200.", "HSE06 relaxation of a reaction's end in our DFT code, 2 runs (198 atoms): 409 to 738 s each on 16 vCPUs (AMD EPYC).", "HSE06 elastic band in our DFT code (198 atoms): 3,448 s on 32 vCPUs (AMD EPYC).", "HSE06 single point with a search for lower states in our DFT code (198 atoms): 62 s on one H100.", "HISS single point with a search for lower states in our DFT code, 2 runs (198 atoms): 79 to 145 s each on one H200.", "HISS single point with a search for lower states in our DFT code, 2 runs (198 atoms): 92 to 131 s each on one H100.", "r²SCAN displacements of hydrogen in our DFT code, 3 runs (198 atoms): 155 to 213 s each on 16 vCPUs (AMD EPYC)."]}